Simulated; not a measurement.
{"formula": "La2Pd3Ag", "space_group": "Pnma", "property": "Bader charges", "method": {"name": "r²SCAN, with Bader's analysis of the density", "program": "our DFT code", "known_error": "In our tests on over 100 crystals, our DFT code's and VASP's mean charges of an element differed by 0.01 e in the median, and by about 0.3 e at most, in perchlorates, where our DFT code's match a calculation with all the electrons."}, "notes": ["Sites are numbered by element in the order of the structure's list, and are given only where an element's atoms differ by 0.05 e or more.", "A Bader charge is not an oxidation state: in a salt it's usually smaller, and in an alloy it also counts how the atoms share the space.", "Our own script averages the atoms' charges, and gives any maximum of the density on a bond between two like atoms of a non-metal or metalloid to those atoms.", "Electrons between the atoms, as in an electride, count as an atom's unless the density has a maximum there."], "values": {"mean_charges_e": {"La": 1.5, "Pd": -0.88, "Ag": -0.35}, "charges_of_unlike_sites_e": {"Pd1": -0.82, "Pd2": -1.07, "Pd3": -0.76}, "mean_basin_volumes_Å3": {"La": 21.5, "Pd": 22.8, "Ag": 20.6}}, "structure": {"cell": {"a": 7.44, "b": 4.021, "c": 17.679}, "sites": [["La", "4c", 0.1034, 0.25, 0.2068], ["La", "4c", 0.157, 0.25, 0.4285], ["Pd", "4c", 0.0947, 0.25, 0.6537], ["Pd", "4c", 0.2123, 0.25, 0.8095], ["Pd", "4c", 0.2685, 0.25, 0.052], ["Ag", "4c", 0.4873, 0.25, 0.5601]], "relaxed_in": "r²SCAN", "starting_structure": "a calculated one from the Alexandria database"}, "ground_state": {"method": "r²SCAN", "program": "our DFT code", "energy_above_hull_meV_per_atom": 32, "magnetic_order": "none"}, "run_times": {"this_property": ["Our DFT code, r²SCAN single point with Bader charges (24 atoms, 180 k-points): 60 s on 16 vCPUs (Intel Xeon)."]}}